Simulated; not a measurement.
{"formula": "CaMn7O12", "space_group": "Im-3", "property": "optical response and colour of a metal", "method": {"name": "r²SCAN+U (U = 1.7 eV on Mn)", "program": "dft", "known_error": "In our tests on 21 metals, its reflectance near 633 nm missed the measured one by 4 percentage points in the median, but by 19 to 28 in copper, TiN and AuAl₂, and in an earlier test by 38 in VN."}, "notes": ["The spectrum is that of independent particles, without local fields or spin–orbit coupling. The free electrons' damping isn't calculated, but taken as 0.1 eV. The transitions between bands are smeared by 0.1 eV, and their lifetimes, which would smooth peaks and dips, are left out.", "A reflectance is a flat surface's at normal incidence, and the colour is that of its mirror reflection in daylight. They and ε are means over polarisations. The film is free-standing and has that mean ε, and the sunlight is AM1.5G. The sphere is far smaller than the wavelength, and a value for a range is a mean over photon energy. The dip is the lowest clear local minimum from 390 to 750 nm, and its place is only rough.", "These are the figures of the magnetic order that is given, and can change much with that order. The plasma energy and colour can be far off if the moments are false.", "The lowest plasmon is taken as the first energy at which ε₁ rises through zero with an ε₂ under 2, or under 5 if that zero is sharp. The strongest peak of energy loss can lie far higher. Over 8 eV ε₁ often grazes zero, so the plasmon can be many eV wide, and another zero could have counted. Its energy hasn't been tested against measurement.", "The remaining notes are on the crystal's structure and ground state.", "r²SCAN+U can choose the wrong magnetic order, or give one to a crystal that really has none."], "caution": "The crystal's structure or ground state is in some doubt; see the notes after the results.", "structure": {"cell": {"a": 7.388}, "sites": [["Ca", "2a", 0, 0, 0], ["Mn", "6b", 0, 0.5, 0.5], ["Mn", "8c", 0.25, 0.25, 0.25], ["O", "24g", 0, 0.1783, 0.309]], "relaxed_in": "r²SCAN+U (U = 1.7 eV on Mn)", "starting_structure": "a calculated one from the Materials Project"}, "values": {"unscreened_plasma_energy_of_free_electrons_eV": 2.84, "lowest_plasmon_eV": 9.94, "interband_onset_eV": null, "reflectance_percent": {"450 nm": 14, "550 nm": 14, "633 nm": 14, "650 nm": 15}, "permittivity_at_633_nm": {"ε1": 2.3, "ε2": 2.7}, "dip_in_reflectance": {"wavelength_nm": 600, "reflectance_percent": 13}, "interband_ε2": {"0.5 eV": 7.7, "0.75 eV": 9.2, "1 eV": 7.8, "1.25 eV": 4.5, "1.5 eV": 2.6, "2 eV": 2.5, "3 eV": 1.9, "5 eV": 6.9}, "colour_CIELAB": {"L*": 44, "a*": -1, "b*": -1, "C*": 2}, "sunlight_absorbed_by_an_opaque_piece_percent": 71, "daylight_through_a_10_nm_film_percent": 76, "absorption_of_a_small_sphere_in_water_um2_per_um3": {"400 to 700 nm": 12, "700 to 1350 nm": 19}, "mean_interband_ε2_from_800_to_2500_nm": 6.5}, "ground_state": {"method": "r²SCAN+U", "program": "dft", "energy_above_hull_meV_per_atom": 0, "magnetic_order": "ferromagnetic", "kind_of_order_is_decided_in_this_method": false}, "notes_on_the_results": {"notes": ["The mean ε₁ first rises through zero at 1.49 eV, but with an ε₂ of 2.9 that is too damped to count as a plasmon. With such a loss a zero counts only if its width is under a fifth of its energy, and this one's width is 0.48 eV. The lowest zero that is sharp, or has little loss, is the plasmon at 9.94 eV.", "Up to 8 eV, the mean ε₂ of the transitions between bands has a local peak of 7.2 at 5.1 eV. It is already over 1 at 0.3 eV, the lowest energy that is looked at, so no onset is given. A clear window, in which it stays under 1 just above the plasmon, is looked for only where the plasmon lies under 5 eV.", "Between 0.5 and 5 eV, a small sphere of it in water absorbs with its most prominent peak at 1.33 eV, where its cross-section for each volume is 30 μm² per μm³ and ε is −1.8 + 4.0i. The sphere's plasmon needs ε₁ near −3.5 and a small ε₂.", "The remaining notes are on the crystal's structure and ground state.", "The Mn ions lie on a symmetry axis and, by a rough count from the net moment, may have their d level partly filled, and no run started from a Jahn–Teller distortion that alternates from ion to ion. So r²SCAN+U could have missed a gap that needs such a distortion, or an order of the orbitals or charges.", "The ground state's Fermi level lies about 1.0 eV above a gap of about 0.5 eV, with 3 electrons between them for every 20 atoms.", "The crystal comes out as a metal with its U, which suits insulators: a U favours moments, and an order of charges or orbitals that would open a gap can be missed."]}, "run_times": {"this_property": ["r²SCAN+U single point with independent-particle optics (20 atoms, 8×8×8 k-mesh, 109 empty bands, spin-polarised): 10 min on 16 vCPUs (AMD EPYC)."]}}